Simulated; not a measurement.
{"formula": "DyMoO4Cl", "space_group": "C2/m", "property": "point defect", "of": {"defect": "Mg on Dy's site"}, "method": {"name": "HSE06 supercell at one k-point, with the atoms held where r²SCAN left them after a search in PBEsol, and corrected for its size", "program": "VASP 6.6.1, with our DFT code for the band gap and the permittivities, and pydefect 0.10.1 for the correction"}, "notes": ["Charges from +1 to −1 were calculated, in a supercell of 56 atoms whose images lie 9.9 Å apart. There, at one mean-value k-point, away from Γ, VASP relaxed ten defect structures with PBEsol, and then, with r²SCAN, the best at each charge that the defect held. A relaxation stops, often at its first step in the second functional, once it is predicted to gain under 4 meV more in the first or 8 meV in the second, and that gain is counted. One that runs out of steps may have up to 50 meV left. The size correction (after Kumagai and Oba) uses a static permittivity of 8.2 to 9.9 by axis.", "This Mg has no valence electron left to give once the defect's charge is −1, so at +1 the further holes are on the host's atoms. Only the nearest neighbours are listed, so longer bonds may be left out.", "The remaining notes are on the crystal's structure and ground state.", "Dy is calculated as trivalent, with its 4f electrons held in the core, so their moment and levels are left out. Its PAW file is pslibrary's, regenerated with an added f projector that was set by agreement with VASP.", "The gap in r²SCAN is usually too narrow, but the 4f levels that are left out, above all Pr's and Tb's, can really lie inside a wide gap, and make the real one narrower still."], "caution": "Some of these results are doubtful; see the notes after them.", "structure": {"cell": {"a": 10.223, "b": 7.224, "c": 6.82, "beta": 107.25}, "sites": [["Dy", "4i", 0.2229, 0, 0.1105], ["Mo", "4i", 0.3625, 0, 0.7315], ["O", "4i", 0.2953, 0, 0.4654], ["O", "4i", 0.4584, 0, 0.2007], ["O", "8j", 0.1997, 0.3106, 0.1529], ["Cl", "4i", 0.0092, 0, 0.7636]], "relaxed_in": "r²SCAN", "starting_structure": "a calculated one from the Materials Project"}, "values": {"host_band_gap_eV": 3.8, "stable_charges": [1, 0, -1], "transition_levels": [{"charges": "+1/0", "above_valence_band_eV": 0.65, "below_conduction_band_eV": 3.15}, {"charges": "0/-1", "above_valence_band_eV": 1.16, "below_conduction_band_eV": 2.64}]}, "ground_state": {"method": "r²SCAN", "program": "our DFT code", "energy_above_hull_meV_per_atom": 0, "magnetic_order_without_4f_moments": "none"}, "notes_on_the_results": {"notes": ["VASP then ran HSE06 on three of the defect's structures and on the perfect cell, with the atoms held. Those are the states that were stable in r²SCAN or might become so, and the hybrid hasn't tested any other charge. The valence-band top is the perfect cell's highest level, moved by r²SCAN's step from its k-point to the true top, and the gap of 3.8 eV is HSE06's by our DFT code. The 4f electrons of Dy are held in the core, so any band edge, level or trapping that they would bring is left out.", "As the Fermi level rises through the gap, the defect's charge goes from +1 to 0, then −1. (+1/0) lies 0.65 eV above the valence-band top and 3.15 eV below the conduction-band bottom. (0/−1) lies 1.16 eV above the valence-band top and 2.64 eV below the conduction-band bottom.", "Counting from the valence-band top, the study from r²SCAN's energies, in the same gap, has (+1/0) at 0.34 eV; (0/−1) at 1.13 eV.", "At a charge of −1, it has 4 O at 2.07 to 2.28 Å and 2 Cl at 2.63 to 2.66 Å, where Dy had 6 O at 2.28 to 2.56 Å and 2 Cl at 2.70 to 2.75 Å (of which 2 O are now 3.11 Å away), and lies 0.4 Å off the site. At a charge of 0, with one unpaired electron and 95% of the atoms' spin on two Cl, it has 4 O at 1.99 to 2.15 Å and 2 Cl at 2.61 to 2.76 Å, where Dy had 6 O at 2.28 to 2.56 Å and 2 Cl at 2.70 to 2.75 Å (of which 2 O are now 2.98 Å away), and lies 0.4 Å off the site. At a charge of +1, it has 4 O at 1.93 to 2.15 Å and 2 Cl at 2.60 to 2.87 Å, where Dy had 6 O at 2.28 to 2.56 Å and 2 Cl at 2.70 to 2.75 Å (of which 2 O are now 2.95 Å away), and lies 0.6 Å off the site, and one Cl atom has moved 1.0 Å towards the defect's site, and two Cl have formed a bond of 2.01 Å.", "In the study in r²SCAN, the last hole at a charge of +1 is bound hardly more deeply, if at all, than one that traps itself in the perfect crystal, which gains 0.85 eV with its self-interaction avoided. So it may belong or pass to the host, and that charge may not be stable. In such a compound of Mo, HSE06's gap may be too wide as well as too narrow, and the levels' depths err with it."], "on_the_method": {"known_error": "Only two deep acceptors' levels were checked, which were 0.06 and 0.13 eV deeper than measured."}}, "run_times": {"this_property": ["Our DFT code, r²SCAN single point (14 atoms, 48 k-points): 18 s on 4 vCPUs (Intel Xeon).", "Our DFT code, HSE06 single point with band energies (14 atoms, 48 k-points, bands at 5 k-points): 2.0 min on 16 vCPUs (Intel Xeon).", "Our DFT code, r²SCAN single point with band energies (14 atoms, 84 k-points, bands at 4 k-points): 22 s on 4 vCPUs (Intel Xeon).", "Our DFT code, r²SCAN DFPT Γ-point phonons, permittivity and Born charges with their ground state (14 atoms, 48 k-points): 9.4 min on 16 vCPUs (Intel Xeon).", "pydefect, finite-size charge corrections, 11 runs: 2 to 3 s each on 4 vCPUs, summing to 23 s.", "Its runs, timed or not, include those on the perfect crystal, and the semilocal search for the defect's structures."]}}